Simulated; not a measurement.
{"formula": "CsTlHgBr4", "space_group": "P2_1/m", "property": "spin–orbit splittings at the band edges", "method": {"name": "r²SCAN with spin–orbit coupling", "program": "dft", "known_error": "In our tests on 11 semiconductors with no atom heavier than tellurium, r²SCAN's split-off energies were typically 5% under the measured ones (in Carrier and Wei, arXiv:cond-mat/0403409), while its gaps are usually too narrow, and its spin splittings have had only one test against measurement (Sakano et al., arXiv:1205.3005)."}, "notes": ["The bands, and so the gap, were made self-consistent with spin–orbit coupling, with no atom moved.", "The crystal has an inversion, which with time reversal keeps every level twofold, so no band's spins are split.", "Coordinates of k are in the reciprocal axes of the conventional cell.", "The remaining notes are on the crystal's structure and ground state.", "Without spin–orbit coupling, the gap in r²SCAN+rVV10 of a halide of Tl or Pb is typically about 10% too narrow."], "caution": "The crystal's structure or ground state is in some doubt; see the notes after the results.", "values": {"r²SCAN_gap_without_the_coupling_eV": 2.76, "r²SCAN_gap_with_the_coupling_eV": 2.69, "valence_top_at": "zone-boundary point k = (0, 0, 0.5)", "conduction_bottom_at": "Γ", "valence_spin_splitting_meV": 0, "valence_spin_splitting_coefficient_α_eV_Å": 0, "conduction_spin_splitting_meV": 0, "conduction_spin_splitting_coefficient_α_eV_Å": 0}, "structure": {"cell": {"a": 6.579, "b": 7.674, "c": 10.787, "beta": 114.41}, "sites": [["Cs", "2e", 0.2179, 0.25, 0.4227], ["Tl", "2e", 0.3362, 0.25, 0.9801], ["Hg", "2e", 0.7101, 0.25, 0.8015], ["Br", "2e", 0.8625, 0.25, 0.6174], ["Br", "2e", 0.9093, 0.25, 0.0663], ["Br", "4f", 0.4282, 0.5189, 0.744]], "relaxed_in": "r²SCAN+rVV10", "starting_structure": "a calculated one from the Alexandria database"}, "ground_state": {"method": "r²SCAN+rVV10", "program": "dft", "energy_above_hull_meV_per_atom": 23, "magnetic_order": "none"}, "notes_on_the_results": {"notes": ["Without the coupling, the valence edge at the zone-boundary point k = (0.5, 0, 0) has three levels within 132 meV. With it, the second pair of levels there lies 158 meV lower than the first, and the third 214 meV lower. The closest fit to one threefold level has a split-off energy of 140 meV, with the reverse of the coupling's sign in p orbitals. That doesn't count as a value, since without the coupling another level lies 369 meV lower, and the coupling here may be strong enough to mingle the two.", "Without the coupling, the conduction edge isn't a threefold level that lies clear of the other bands, so it gets no split-off energy.", "The remaining notes are on the crystal's structure and ground state.", "The crystal's relaxation moved far from the starting structure."]}, "run_times": {"this_property": ["r²SCAN single point (14 atoms, 24 k-points): 16 s on 4 vCPUs (Intel Xeon).", "r²SCAN single point (14 atoms, 80 k-points): 7 s on 16 vCPUs (AMD EPYC).", "r²SCAN single point with band energies, 2 runs (14 atoms, 24 k-points): 7 s (bands at 35 k-points) and 16 s (bands at 54 k-points) on 16 vCPUs (AMD EPYC).", "r²SCAN+SOC single point with band energies (14 atoms, 24 k-points, with a search for the band edges over many further k-points): 21 s on 16 vCPUs (Intel Xeon).", "Together these used 15 vCPU-minutes."]}}